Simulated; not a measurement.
{"formula": "HfCu6Al", "space_group": "Pmm2", "property": "electric field gradients and quadrupole couplings", "method": {"name": "r²SCAN", "program": "dft", "known_error": "In our tests on 74 crystals, 83 quadrupole couplings of various elements lay typically 10% from the measured ones, and within 25% four times in five, though small ones can be far off."}, "notes": ["The gradients are for atoms at rest. Vzz is the tensor's principal value of largest size. A coupling is the size of eQVzz/h, for the isotope's tabulated quadrupole moment Q (Stone, IAEA, INDC(NDS)-0833, 2021). A site's number counts its element's sites in the structure's order.", "Spin–orbit coupling is left out, which can move the gradients at and beside Hf. In our tests it moved some heavy elements' by next to nothing, and Bi's in Bi₂Se₃ by over half."], "caution": "Some of these results are doubtful; see the notes after them.", "structure": {"cell": {"a": 4.314, "b": 5.238, "c": 4.602}, "sites": [["Hf", "1a", 0, 0, 0], ["Cu", "1b", 0, 0.5, 0.013], ["Cu", "1c", 0.5, 0, 0.6531], ["Cu", "2g", 0, 0.2661, 0.505], ["Cu", "2h", 0.5, 0.2609, 0.1998], ["Al", "1d", 0.5, 0.5, 0.7115]], "relaxed_in": "r²SCAN", "starting_structure": "a calculated one from the Open Quantum Materials Database"}, "values": {"sites": {"Hf": {"Vzz_1e21_V_per_m2": 3.98, "asymmetry": 0.54, "isotope": "177Hf", "quadrupole_coupling_size_MHz": 324, "highest_NQR_line_MHz": 67.4}, "Cu1": {"Vzz_1e21_V_per_m2": 4.25, "asymmetry": 0.45, "Vzz_axis": "along b (towards a neighbouring Hf)", "isotope": "63Cu", "quadrupole_coupling_size_MHz": 22.6, "highest_NQR_line_MHz": 11.7}, "Cu2": {"Vzz_1e21_V_per_m2": -1.08, "asymmetry": 0.69, "Vzz_axis": "along c", "isotope": "63Cu", "quadrupole_coupling_size_MHz": 5.76, "highest_NQR_line_MHz": 3.1}, "Cu3": {"Vzz_1e21_V_per_m2": -1.56, "asymmetry": 0.68, "Vzz_axis": "along a", "isotope": "63Cu", "quadrupole_coupling_size_MHz": 8.28, "highest_NQR_line_MHz": 4.45}, "Cu4": {"Vzz_1e21_V_per_m2": -1.26, "asymmetry": 0.07, "Vzz_axis": "at 17° to its shortest bond (to Cu)", "isotope": "63Cu", "quadrupole_coupling_size_MHz": 6.72, "highest_NQR_line_MHz": 3.36}, "Al": {"Vzz_1e21_V_per_m2": -0.14, "asymmetry": 0.96, "isotope": "27Al", "quadrupole_coupling_size_MHz": 0.483, "highest_NQR_line_MHz": 0.129}}}, "ground_state": {"method": "r²SCAN", "program": "dft", "energy_above_hull_meV_per_atom": 84, "magnetic_order": "none"}, "notes_on_the_results": {"notes": ["By Löwdin's projections, Cu1's d orbitals hold 9.70 electrons, and dxy + dx²−y² − (dxz + dyz)/2 − dz² is +0.06, with z along the axis of Vzz; Cu3's d orbitals hold 9.71 electrons, and dxy + dx²−y² − (dxz + dyz)/2 − dz² is −0.03, with z along the axis of Vzz; Cu4's d orbitals hold 9.72 electrons, and dxy + dx²−y² − (dxz + dyz)/2 − dz² is −0.03, with z along the axis of Vzz. These counts move charge from anions to cations, so they compare only between sites with like neighbours, and to about 0.03 electron. A positive imbalance makes Vzz more positive, but uneven p orbitals, which aren't counted, often outweigh it.", "At Hf and Al, a coarser mesh of k-points may change the gradient by up to a quarter, or by 0.04 × 10²¹ V/m² where it is small.", "Where the asymmetry is near 1, Vzz's sign and axis say little."]}, "run_times": {"this_property": ["r²SCAN single point with electric field gradients, 2 runs (8 atoms): 25 s (1,760 k-points) and 48 s (3,718 k-points) on 16 vCPUs.", "r²SCAN single point (8 atoms, 864 k-points): 83 s on 4 vCPUs (Intel Xeon).", "Together these used 25 vCPU-minutes."]}}